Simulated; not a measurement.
{"formula": "HfTi3C2Sb2", "space_group": "P3m1", "property": "relaxed structure and formation energy", "method": {"name": "r²SCAN", "program": "dft", "known_error": "On compounds other than oxides and halides in our tests, it missed measured formation enthalpies by 0.06 eV per atom and volumes by 1.6% on average. Its competing phases and elements may have used any of our builds. Put on one zero, their energies agreed within 0.13 meV per atom in nine of ten, but about one magnetic run in fifty ended in another state."}, "notes": ["A learned potential took the relaxation's first steps, and DFT finished it. No distortion of lower symmetry was looked for, except any that an order of spins or orbitals brings, so the crystal may be unstable against one.", "The values with spin–orbit coupling rest on a further run, with no atom moved. All the others leave it out.", "The hull is built from a list of measured and predicted phases of these elements, in the same method. Most of those were relaxed by a learned potential and then loosely by DFT, which in a few left the potential's cell as it was.", "In our tests the cohesive energies of 22 transition metals missed by 0.4 eV per atom on average, and a compound carries its elements' errors in proportion.", "The states at the Fermi level are averaged over about 0.1 eV.", "A label such as Ti1 counts that element's sites, in the structure's order.", "Our list of phases has no other structure of this formula, so none was compared."], "values": {"formation_energy_eV_per_atom": -0.774, "energy_above_hull_meV_per_atom": 29, "cohesive_energy_eV_per_atom": 5.87, "band_gap_eV": 0.0, "states_at_fermi_level_per_eV_per_atom": 0.62, "unenhanced_sommerfeld_coefficient_mJ_per_K2_per_mol_of_atoms": 1.47, "density_g_per_cm3": 7.88, "volume_Å3_per_atom": 15.53, "magnetic_order": "none", "formation_energy_with_spin_orbit_eV_per_atom": -0.774, "band_gap_with_spin_orbit_eV": 0.0, "states_at_fermi_level_with_spin_orbit_per_eV_per_atom": 0.63, "dimensions_of_bonding": 3, "is_polar": true, "nearest_neighbours_Å": {"Ti–C": 2.18, "Hf–C": 2.26, "Ti–Sb": 2.88}, "neighbours": {"Hf": "3 C at 2.26 Å, 3 Ti at 2.99 Å, 3 Sb at 3.00 Å and 6 Hf at 3.29 Å", "Ti1 and Ti2": "3 C at 2.18 Å, 9 Ti (3 at 2.86 and 6 at 3.29 Å) and 3 Sb at 2.88 Å", "Ti3": "3 C at 2.18 Å, 3 Sb at 2.88 Å, 3 Hf at 2.99 Å and 6 Ti at 3.29 Å", "C1": "6 Ti at 2.18 Å [CTi₆ octahedron, angles 82 to 98°]", "C2": "3 Ti at 2.18 Å and 3 Hf at 2.26 Å [CTi₃Hf₃ octahedron, angles 84 to 98°]", "Sb1": "6 Ti at 2.88 Å and 6 Sb at 3.29 Å", "Sb2": "3 Ti at 2.88 Å, 3 Hf at 3.00 Å and 6 Sb at 3.29 Å"}, "lowest_mixture_of_other_formulas": [{"formula": "TiSb", "space_group": "P6_3/mmc", "share_of_atoms": 0.375, "formation_energy_eV_per_atom": -0.567, "structure_is_from": "the Materials Project"}, {"formula": "Ti3C2Sb", "space_group": "P6_3/mmc", "share_of_atoms": 0.375, "formation_energy_eV_per_atom": -0.852, "structure_is_from": "OQMD"}, {"formula": "HfC", "space_group": "Fm-3m", "share_of_atoms": 0.25, "formation_energy_eV_per_atom": -1.086, "structure_is_from": "the Materials Project"}], "energy_above_that_mixture_meV_per_atom": 29}, "structure": {"cell": {"a": 3.289, "c": 13.263}, "sites": [["Hf", "1a", 0, 0, 0], ["Ti", "1a", 0, 0, 0.3378], ["Ti", "1b", "1/3", "2/3", 0.4994], ["Ti", "1b", "1/3", "2/3", 0.8263], ["C", "1c", "2/3", "1/3", 0.4186], ["C", "1c", "2/3", "1/3", 0.9076], ["Sb", "1a", 0, 0, 0.6631], ["Sb", "1b", "1/3", "2/3", 0.1751]], "relaxed_in": "r²SCAN", "before_relaxation": {"source": "a calculated one from the Open Quantum Materials Database", "space_group": "P3m1", "cell": {"a": 3.29, "c": 13.354}, "sites": [["Hf", "1a", 0, 0, 0], ["Ti", "1a", 0, 0, 0.3383], ["Ti", "1b", "1/3", "2/3", 0.4977], ["Ti", "1b", "1/3", "2/3", 0.8273], ["C", "1c", "2/3", "1/3", 0.418], ["C", "1c", "2/3", "1/3", 0.9085], ["Sb", "1a", 0, 0, 0.6624], ["Sb", "1b", "1/3", "2/3", 0.1759]]}}, "notes_on_the_results": {"notes": ["Through its 3 C, Hf shares edges with 3 Ti, and corners with 6 Hf (Hf–C–Hf 93°) and 3 Ti. Through their 3 C, Ti1 and Ti2 each share edges with 3 Ti, and corners with 9 Ti (Ti–C–Ti 98 to 180°). Through its 3 C, Ti3 shares edges with 3 Hf, and corners with 3 Hf and 6 Ti (Ti–C–Ti 98°). That count leaves out Sb.", "The formation energy is relative to hcp Hf, ω-Ti (lower in r²SCAN than its usual form), graphite and rhombohedral Sb.", "No lower state came from starting with parallel or opposed spins."]}, "run_times": {"relaxation_and_ground_state": ["The learned potential PET-MAD, first guess at the structure, which DFT may not use (8 atoms): 15 s on 4 vCPUs (AMD EPYC).", "r²SCAN single point, 11 runs: from 11 s (8 atoms, 288 k-points, light settings) to 39 s (16 atoms, 144 k-points, spin-polarised, light settings) on 4 vCPUs (AMD EPYC), summing to 3.8 min.", "r²SCAN single point (16 atoms, 144 k-points, spin-polarised, light settings): 21 s on 16 vCPUs (AMD EPYC).", "r²SCAN relaxation, 2 runs (8 atoms): 11 s (432 k-points, 5 steps) and 18 s (900 k-points, 4 steps) on 16 vCPUs (AMD EPYC).", "r²SCAN single point with band energies (8 atoms, 432 k-points, bands at 221 k-points): 13 s on 16 vCPUs (AMD EPYC).", "r²SCAN single point with density of states (8 atoms, 225 k-points, 1,800-point k-mesh for the density of states): 26 s on 4 vCPUs (AMD EPYC).", "r²SCAN+SOC single point with density of states (8 atoms, 225 k-points, 1,800-point k-mesh for the density of states): 31 s on 16 vCPUs (AMD EPYC).", "Together these used 43 vCPU-minutes."]}}